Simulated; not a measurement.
{"step": "CHNH* → CH* + NH*", "face": "Al₃Ti(110)", "about": "Part of a network of reactions for the thermal atomic layer deposition of Al3Ti on itself. The slab was cut from the crystal at rev-vdW-DF2's lattice (a = 3.833, c = 8.610 Å), and is 8.1 Å thick, with its lowest 57% of atoms held and Al outermost. In rev-vdW-DF2 it had the lowest surface energy of 23 endings of 9 low-index faces that aren't polar, each in its smallest cell, at chemical potentials midway between those of the film's equilibria with its two neighbouring solids. In rev-vdW-DF2's tests of this slab with Cl, CO and an adatom, a finer k-mesh than the energies' moved an energy of adsorption by up to 0.03 eV (1.9%), a wider cell (where the site was the same) by 0.007 eV (0.5%), and more held layers by 0.07 eV (4.5%), where the percentages are of those energies' mean size.", "method": "Plane-wave PAW DFT in our DFT code. rev-vdW-DF2 made the structures and vibrations, from starts that learned potentials proposed, and r²SCAN+rVV10, optB88-vdW and RPBE are single points on those structures. optB88-vdW is close kin to rev-vdW-DF2, so their agreement shows little, and RPBE has no dispersion, so it binds large fragments too weakly. A star marks what is adsorbed. Each fragment is alone in its cell on a clean face, where a film that grows is crowded and rough. Energies are electronic, with no zero-point energy unless they say so. The slab is Al66Ti18, with its lowest 48 atoms held, in a cell of 1.40 nm² by 22.5 Å, with a dipole correction. Its k-mesh is 2×2 shifted for structures and 3×3 shifted for energies, which are extrapolated from a Gaussian smearing of 0.2 eV. Each energy had a search for lower electronic states. rev-vdW-DF2's also tested for a magnet, and the other methods have spin only where it found one. Wavenumbers are with the slab held still, so by the reduced mass the stretch of a bond to one of its atoms is too low, by up to about half where that atom is much the lighter. Reactants and products are each at their lowest found, and apart, from runs that aren't among those timed here. Atoms count as bonded within 1.22 times the sum of their covalent radii plus 0.1 Å, and hollows of different stacking aren't told apart.", "search": "The learned potential PET-MAD began 18 scans and 40 guesses with the bonds half made, and refined the lowest, which it also tried at 24 other places. Another learned potential climbed from 32 copies of the lowest tops. DFT tried 3 of the lowest paths, and a lower one may exist. Moves between sites and conformers are taken to be faster than the step. One calculator jumped between all these structures, which is the likely cause of any warning on its trajectory's energy.", "known_errors": ["Against 15 barriers of small molecules on Ru, Rh, Ir and NiAl, derived from measurements (three are those of functionals that match molecular beams, one of them RPBE), the mean absolute error was 0.41 eV (46% of the mean size) in rev-vdW-DF2, 0.50 (55%) in r²SCAN+rVV10, 0.35 (39%) in optB88-vdW and 0.16 (18%) in RPBE. On average rev-vdW-DF2 put the 7 from the gas 0.56 eV (77%) too low, the 5 splittings on the surface 0.29 eV (31%) too low and the 3 recombinations 0.28 eV (22%) too high. In rev-vdW-DF2, 29 differences between them of over 0.2 eV (0.87 on average) were 58% off, and 86% had the right sign. So rev-vdW-DF2 missed our pass mark (0.2 eV and 25%, with differences under 50% off and 85% right in sign). RPBE met it. Trends between faces are barely tested. No measured case had a halogen, a precursor or a large ligand, or was on Mo or a silicide.", "A random 162 steps were searched again on PET-MAD alone, about three times as hard and from another seed. In rev-vdW-DF2 its top was over 0.1 eV lower (about 14% of a typical barrier) in 24, and that much higher in 11. Only 10 of the lower ones were converged saddles that lead to the products, and those were at most 0.5 eV lower.", "As a test of the program alone, VASP made r²SCAN+rVV10 single points on the same structures for 1099 steps of smaller fragments without spin. Its barriers differed from our DFT code's by a mean 0.004 eV (0.6% of their mean size), and by at most 0.03."], "outcome": "The top is a saddle that was converged on DFT's forces, with a negative curvature along its mode. DFT relaxations from its two sides gave the structures before and after it. Those could stop at 0.05 eV/Å, so either may be a shelf and no true minimum.", "top_above_the_reactants_eV": {"rev-vdW-DF2": 0.53, "r²SCAN+rVV10": 0.48, "optB88-vdW": 0.52, "RPBE": 0.62, "range": "0.14 eV, 26% of their mean size (0.05 eV without RPBE)"}, "reaction_energy_eV": {"rev-vdW-DF2": -1.11, "r²SCAN+rVV10": -1.26, "optB88-vdW": -1.18, "RPBE": -0.99, "range": "0.27 eV, 24% of their mean size (0.15 eV without RPBE)", "signs": "agree"}, "rates": {"about": "By transition-state theory, at kT/h over the highest in free energy of the top and the two sides, with no tunnelling, diffusion or count of equivalent paths. Where two fragments meet, a constant is per site, and is to be multiplied by both coverages. The adsorbate's atoms vibrate harmonically on a rigid slab, with imaginary modes and those under 50 cm⁻¹ raised to that, which understates the entropy of what is loosely bound.", "°C": [200, 300, 400], "forward": {"rev-vdW-DF2_zero_point_change_to_the_top_eV": -0.09, "rev-vdW-DF2_prefactor_over_the_top_at_300_°C_per_s": "9.3e+12", "log10_rate_constant_per_s": {"rev-vdW-DF2": [8.2, 9.1, 9.7], "r²SCAN+rVV10": [8.7, 9.5, 10.1], "optB88-vdW": [8.3, 9.1, 9.8], "RPBE": [7.2, 8.3, 9.0], "range": [1.5, 1.2, 1.1], "range_without_RPBE": [0.5, 0.4, 0.4]}}, "backward": {"rev-vdW-DF2_zero_point_change_to_the_top_eV": -0.01, "rev-vdW-DF2_prefactor_over_the_top_at_300_°C_per_s": "9.2e+12", "log10_rate_constant_per_s": {"rev-vdW-DF2": [-4.4, -1.4, 0.8], "r²SCAN+rVV10": [-5.5, -2.3, 0.0], "optB88-vdW": [-5.1, -2.0, 0.3], "RPBE": [-4.2, -1.2, 1.0], "range": [1.3, 1.1, 1.0], "range_without_RPBE": [1.1, 0.9, 0.8]}}}, "in_rev-vdW-DF2": {"apart": {"CHNH*": "C to 1 Al and 1 Ti; N to 1 Al and 1 Ti", "CH*": "C to 3 Al and 1 Ti", "NH*": "N to 2 Al and 1 Ti"}, "along_the_path": {"before": {"eV_against_the_top_on_the_structures_mesh": -0.15, "parting_C1–N3_Å": 1.52, "bonded": "C to 3 Al and 1 Ti; N to 2 Al and 1 Ti"}, "top": {"eV_against_the_top_on_the_structures_mesh": 0.0, "parting_C1–N3_Å": 1.82, "bonded": "C to 3 Al and 1 Ti; N to 2 Al and 1 Ti"}, "after": {"eV_against_the_top_on_the_structures_mesh": -1.02, "parting_C1–N3_Å": 2.66, "bonded": "C to 3 Al and 1 Ti; N to 2 Al and 1 Ti"}}, "at_the_top": {"bonds_to_the_slab_Å": {"C1–Ti(s)": [2.05], "C1–Al(s)": [2.13, 2.3, 2.33], "N3–Al(s)": [1.91, 1.96], "N3–Ti(s)": [2.41]}, "own_bonds_Å": {"C1–H2": 1.1, "C1–N3": 1.82, "N3–H4": 1.02}, "bader_charge_e": -2.48, "bader_charges_e": {"C1": -1.31, "H2": 0.06, "N3": -1.6, "H4": 0.38}, "work_function_eV": {"clean": 4.3, "with_it": 3.95}, "d_band_centre_of_the_bonded_atoms_when_clean_eV": 1.23, "largest_move_of_a_slab_atom_Å": 0.36, "wavenumbers_cm-1": "468i 217 321 387 472 500 662 762 935 1023 3037 3378", "structure_Å": "C1 0.00 0.00 0.34; H2 -0.56 -0.08 1.28; N3 1.25 1.23 0.82; H4 1.46 0.91 1.77; Ti(s) 1.36 -0.11 -1.19; Al(s) -1.40 -0.03 -1.26; Al(s) 0.09 -2.28 0.03; Al(s) -0.16 2.31 0.14; Al(s) 2.81 2.05 -0.05"}}, "run_times": ["a search for a fragment's poses with the learned potential PET-MAD (88 atoms): 288 s on 16 vCPUs (Intel Xeon).", "a search for a step's saddles with the learned potential PET-MAD (88 atoms): 1,103 s on 16 vCPUs (Intel Xeon).", "rev-vdW-DF2 search for a saddle and its ends in our DFT code, with the learned potential PET-MAD choosing the steps, 2 runs (88 atoms): 301 to 1,144 s each on 16 vCPUs (AMD EPYC).", "rev-vdW-DF2 relaxation of a slab in our DFT code (84 atoms): 22 s on 16 vCPUs (AMD EPYC).", "rev-vdW-DF2 single point on a slab in our DFT code, with a search for lower electronic states, 3 runs (84 to 88 atoms): 23 to 285 s each on 16 vCPUs (AMD EPYC).", "r²SCAN+rVV10 single point on a slab in our DFT code, with a search for lower electronic states, 2 runs (84 to 88 atoms): 110 to 158 s each on 16 vCPUs (AMD EPYC).", "optB88-vdW single point on a slab in our DFT code, with a search for lower electronic states, 2 runs (84 to 88 atoms): 34 to 43 s each on 16 vCPUs (AMD EPYC).", "RPBE single point on a slab in our DFT code, with a search for lower electronic states, 2 runs (84 to 88 atoms): 24 to 31 s each on 16 vCPUs (AMD EPYC).", "searches for saddles and their ends with a learned potential, and not DFT (88 atoms): 12 s on one shared H100.", "rev-vdW-DF2 force constants of an adsorbate by finite differences in our DFT code (88 atoms): 276 s on 16 vCPUs (AMD EPYC)."]}